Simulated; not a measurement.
{"formula": "Cs2TeI2Br4", "space_group": "I4/mmm", "property": "refractive index and optical absorption", "method": {"name": "r²SCAN+rVV10 by independent particles, moved to HSE06's gap, without excitons, local fields, phonons or spin–orbit coupling", "program": "dft", "known_error": "In our tests on 54 crystals with direct gaps over 1.2 eV, it missed the refractive index measured below the gap by 3% on average, while Abbe numbers were about a quarter too high, and absorption near the edge was often only half the measured."}, "notes": ["The onsets share the error of HSE06's gap. In our tests on 150 semiconductors to which it gave 1 to 4 eV, HSE06 missed the measured gap by 0.3 eV on average, and was up to about 1 eV too narrow in ionic ones.", "Coordinates of k are in the reciprocal axes of the conventional cell.", "The remaining notes are on the crystal's structure and ground state.", "The gap of a halide in r²SCAN+rVV10 is typically 25 to 35% too narrow, by our tests.", "With spin–orbit coupling a gap in r²SCAN+rVV10 is usually too narrow, so it needn't be nearer the real one than the gap without."], "caution": "Some of these results are doubtful; see the notes after them.", "structure": {"cell": {"a": 7.948, "c": 11.041}, "sites": [["Cs", "4d", 0, 0.5, 0.25], ["Te", "2a", 0, 0, 0], ["I", "4e", 0, 0, 0.2658], ["Br", "8h", 0.242, 0.242, 0]], "relaxed_in": "r²SCAN+rVV10", "starting_structure": "a calculated one from the Open Quantum Materials Database"}, "values": {"refractive_index_at_long_wavelengths": 2.31, "electronic_permittivity": 5.35, "refractive_index_at_589_nm": 2.68, "refractive_index_at_589_nm_by_polarisation": {"across c": 2.48, "along c": 3.04}, "birefringence_at_long_wavelengths": 0.253, "birefringence_at_589_nm": 0.557, "abbe_number": null, "onset_of_direct_absorption_at_1_per_μm_eV": 2.46, "onset_above_band_gap_eV": 0.53, "onset_of_direct_absorption_at_10_per_μm_eV": 2.56, "direct_absorption_at_589_nm_per_μm": 0, "efficiency_of_an_ideal_solar_cell_0.5_μm_thick_by_direct_absorption_percent": 9.8}, "ground_state": {"method": "r²SCAN+rVV10", "program": "dft", "energy_above_hull_meV_per_atom": 8, "magnetic_order": "none"}, "notes_on_the_results": {"notes": ["Every transition is moved up by 0.38 eV, which makes the least direct gap 2.46 eV, as in HSE06. The band gap in HSE06 is 1.93 eV, and without phonons nothing is absorbed between the two.", "The transition across r²SCAN+rVV10's least direct gap, at the zone-boundary point k = (0.5, 0, 0.5), is allowed: its Kane energy 2|p|²/m is 2.00 eV, as a mean over polarisations (0.91 across c and 4.2 along c).", "Up to 9 eV, the mean ε₂, smoothed by 0.1 eV, has peaks of 6.8 at 2.9 eV, 5.9 at 3.9 eV and 5.1 at 7.8 eV.", "The mean index rises by 0.7182 from 656 to 486 nm, for an Abbe number of 2.3, which doesn't count, since the crystal absorbs at or near those wavelengths.", "Sunlight (AM1.5G) offers 16.1 mA/cm² above the band gap of 1.93 eV, of which a film 500 nm thick on a mirror, with no reflection at its front, absorbs 6.6 by direct transitions. With only the radiative loss of a perfect absorber with that gap, a film's efficiency would be 9.8%. With so indirect a gap a real film also absorbs with a phonon's help, as silicon does, and could be far more efficient.", "Spin–orbit coupling, which is left out, narrows the least direct gap by 0.20 eV, and may move the onsets by as much.", "The remaining notes are on the crystal's structure and ground state.", "The crystal's relaxation began in space group I4/m with 9 atoms in the primitive cell, and ended within 0.03 Å of the higher symmetry of space group I4/mmm."]}, "run_times": {"this_property": ["HSE06 single point with band energies (9 atoms, 3×3×3 k-mesh, bands at 4 k-points): 13 s on 16 vCPUs (AMD EPYC).", "r²SCAN+rVV10 single point with independent-particle optics (9 atoms, 4×4×4 k-mesh, 107 bands, k·p interpolation between the k-points): 37 s on 4 vCPUs (AMD EPYC).", "r²SCAN+rVV10 single point with independent-particle optics (9 atoms, 4×4×4 k-mesh, 1 k-point for the optics, 20 empty bands): 24 s on 4 vCPUs (AMD EPYC).", "Together these used 7.5 vCPU-minutes."]}}